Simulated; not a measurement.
{"formula": "CoSeCl", "space_group": "P3m1", "property": "relaxed structure and formation energy", "method": {"name": "r²SCAN+rVV10", "program": "dft", "known_error": "On layered crystals in our tests, it missed measured formation enthalpies by 0.08 eV per atom and volumes by 1.9% on average. Its competing phases and elements may have used any of our builds. Put on one zero, their energies agreed within 0.13 meV per atom in nine of ten, but about one magnetic run in fifty ended in another state."}, "notes": ["A learned potential took the relaxation's first steps, and DFT finished it. No distortion of lower symmetry was looked for, except any that an order of spins or orbitals brings, so the crystal may be unstable against one.", "The hull is built from a list of measured and predicted phases of these elements, in the same method. Most of those were relaxed by a learned potential and then loosely by DFT, which in a few left the potential's cell as it was.", "In our tests the cohesive energies of 22 transition metals missed by 0.4 eV per atom on average, and a compound carries its elements' errors in proportion.", "The gap in r²SCAN+rVV10 is typically 20 to 30% too narrow, by our tests."], "structure": {"cell": {"a": 3.346, "c": 5.863}, "sites": [["Co", "1a", 0, 0, 0], ["Se", "1b", "1/3", "2/3", 0.2176], ["Cl", "1c", "2/3", "1/3", 0.7694]], "relaxed_in": "r²SCAN+rVV10", "before_relaxation": {"source": "a calculated one from the Alexandria database", "space_group": "P3m1", "cell": {"a": 3.389, "c": 6.529}, "sites": [["Co", "1a", 0, 0, 0], ["Se", "1b", "1/3", "2/3", 0.1905], ["Cl", "1c", "2/3", "1/3", 0.7891]]}}, "values": {"formation_energy_eV_per_atom": -0.645, "energy_above_hull_meV_per_atom": 73, "cohesive_energy_eV_per_atom": 3.65, "band_gap_eV": 1.3, "gap_is_direct": false, "least_direct_gap_eV": 1.44, "density_g_per_cm3": 5.06, "volume_Å3_per_atom": 18.95, "magnetic_order": "none", "dimensions_of_bonding": 2, "is_polar": true, "nearest_neighbours_Å": {"Co–Se": 2.31, "Co–Cl": 2.36}, "neighbours": {"Co": "3 Se at 2.31 Å and 3 Cl at 2.36 Å [CoSe₃Cl₃ octahedron]", "Se": "3 Co at 2.31 Å", "Cl": "3 Co at 2.36 Å"}, "shortest_distances_of_other_pairs_Å": {"Co–Co": 3.35}, "lowest_mixture_of_other_formulas": [{"formula": "CoCl2", "space_group": "R-3m", "share_of_atoms": 0.5, "formation_energy_eV_per_atom": -1.074, "structure_is_from": "the Materials Project"}, {"formula": "CoSe2", "space_group": "Pnnm", "share_of_atoms": 0.5, "formation_energy_eV_per_atom": -0.363, "structure_is_from": "the Materials Project"}], "energy_above_that_mixture_meV_per_atom": 73}, "notes_on_the_results": {"notes": ["Through its 3 Se and 3 Cl, Co shares edges with 6 Co.", "The strongest bonds, judged by their lengths, form layers, and the shortest contact between those is Se–Cl at 3.77 Å.", "The formation energy is relative to ferromagnetic fcc Co (lower in r²SCAN+rVV10 than its usual form), trigonal Se and Cl₂ molecules.", "Another structure of this formula, one from OQMD in space group C2/m, lies 2 meV per atom below the crystal, which counts as a tie, and has nearly the same volume.", "No lower state came from starting with parallel or opposed spins.", "The band gap is indirect, from a point near k = (0, 0.18, 0.38) to a point near k = (0.27, 0.27, 0). The least direct gap lies at a point near k = (0, 0.26, 0.33). Here k is in the reciprocal axes of the conventional cell."]}, "run_times": {"relaxation_and_ground_state": ["The learned potential PET-OMat, first guess at the structure, which DFT may not use (3 atoms): 7 s on 4 vCPUs (AMD EPYC).", "r²SCAN+rVV10 single point, 4 runs: from 5 s (3 atoms, 144 k-points, light settings) to 18 s (6 atoms, 288 k-points, spin-polarised, light settings) on 4 vCPUs (Intel Xeon), summing to 45 s.", "r²SCAN+rVV10 single point, 2 runs (6 atoms, 288 k-points, spin-polarised, light settings): 6 to 8 s each on 16 vCPUs (AMD EPYC).", "r²SCAN+rVV10 relaxation, 3 runs (3 atoms): from 6 s (196 k-points, 2 steps) to 14 s (847 k-points, 2 steps) on 4 vCPUs (Intel Xeon), summing to 30 s.", "r²SCAN+rVV10 single point with band energies, 3 runs (3 atoms, 196 k-points): from 6 s (bands at 68 k-points) to 9 s (bands at 133 k-points) on 4 vCPUs (Intel Xeon), summing to 21 s.", "Together these used 11 vCPU-minutes."]}}